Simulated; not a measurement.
{"formula": "Ca3Zn3Si", "space_group": "C2/m", "property": "orbital make-up of the electronic states", "method": {"name": "r²SCAN, with Löwdin's projections of the states", "program": "our DFT code", "known_error": "In our tests on 61 crystals, our DFT code and VASP agreed within 0.05 eV on a centre and 1 point on a share nine times in ten, but another choice of orbitals often changes a share by 10 to 60% of itself, and typically moves a centre by 0.1 eV, or by 0.3 for an early metal's d and 0.7 for a metal's p."}, "notes": ["Our DFT code projects the states on free atoms' orbitals, made orthogonal by Löwdin's method, and our own script averages over energy, so counts and shares are approximate.", "A shell's centre is the mean energy of the middle 80% of its filled states, over all its element's atoms, and its marks are the means around their 10% and 90% points. Its count includes its share of the bonds, so a formally empty shell has one too.", "In our tests against measurement (in arXiv:1505.05245 and arXiv:2007.11150), r²SCAN put the d states of Zn and Cd 1.6 to 3.2 eV too high.", "Energies are from the Fermi level, and states are counted down to −17 eV. A shell may have gaps between its marks, so its centre is a mean and needn't be a level. Weight in a distant band can pull a mark far out, and the centre too.", "Densities of states are of both spins, and are converged to about 5%, except beside narrow peaks and in dips. Those at the Fermi level are averaged over about 0.1 eV, so beside a steep edge they take in its tail.", "The empty d shell of Ca is projected on for the shares, and not for the counts.", "The d shell of Ca is wide enough to take in part of the neighbours' states, so its weight at the Fermi level can be too high."], "caution": "Some of these results are doubtful; see the notes after them.", "values": {"filled_shells": {"Zn 3d": {"electrons_per_atom": 10.0, "centre_eV": -7.41, "lower_mark_eV": -7.7, "upper_mark_eV": -7.1}, "Si 3p": {"electrons_per_atom": 4.2, "centre_eV": -2.45, "lower_mark_eV": -5.6, "upper_mark_eV": -0.8}}, "states_at_the_fermi_level_per_eV_per_atom": 0.54, "mean_states_per_eV_per_atom_in_ranges_from_the_fermi_level": {"−1.5 to 0 eV": 0.47, "−0.3 to 0 eV": 0.57, "0 to 0.3 eV": 0.48, "0 to 1.5 eV": 0.54}, "shares_at_the_fermi_level_percent": {"Ca 3d": 45, "Si 3p": 11, "Zn 3d": 1, "the rest": 43}, "states_at_the_fermi_level_per_eV_per_atom_of_its_element": {"Ca 3d": 0.57, "Zn 3d": 0.009, "Si 3p": 0.4}}, "structure": {"cell": {"a": 10.655, "b": 4.272, "c": 15.043, "beta": 108.4}, "sites": [["Ca", "4i", 0.043, 0, 0.392], ["Ca", "4i", 0.1033, 0, 0.9184], ["Ca", "4i", 0.2609, 0, 0.2376], ["Zn", "4i", 0.3598, 0, 0.4628], ["Zn", "4i", 0.401, 0, 0.9228], ["Zn", "4i", 0.4409, 0, 0.7633], ["Si", "4i", 0.2518, 0, 0.6107]], "relaxed_in": "r²SCAN", "starting_structure": "a calculated one from the Alexandria database"}, "ground_state": {"method": "r²SCAN", "program": "our DFT code", "energy_above_hull_meV_per_atom": 67, "magnetic_order": "none"}, "notes_on_the_results": {"notes": ["Within 1.5 eV of the Fermi level the density of states, per eV and atom and averaged over about 0.1 eV, is highest (0.71) at +1.25 eV. Within 1.5 eV of the Fermi level it is lowest (0.33) at −0.60 eV.", "The rest of the states lies in shells that aren't named, such as most elements' outer s, or in no orbital, as between the atoms. At the Fermi level it is so large that the named shells are a poor description. Most metals' empty p shells aren't projected on, so their neighbours' counts and shares take in part of that weight."]}, "run_times": {"this_property": ["Our DFT code, r²SCAN single point with density of states, 2 runs (14 atoms, 9×9×9 k-mesh, 17×17×17 k-mesh for the density of states): 3.6 min each on 16 vCPUs (AMD EPYC).", "Of these, the runs added for the analysis of the shells (methods run: r²SCAN) used 57 vCPU-minutes.", "Of these, the runs added for the analysis of the Fermi level (methods run: r²SCAN) used 58 vCPU-minutes.", "A calculation may also rest on runs that weren't added for it."]}}